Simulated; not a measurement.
{"formula": "Ni6SnGe", "space_group": "P4/mmm", "property": "relaxed structure and formation energy", "method": {"name": "r²SCAN", "program": "dft", "known_error": "On magnetic metals in our tests, it missed measured formation enthalpies by 0.08 eV per atom and volumes by 2% on average. Its competing phases and elements may have used any of our builds. Put on one zero, their energies agreed within 0.13 meV per atom in nine of ten, but about one magnetic run in fifty ended in another state."}, "notes": ["A learned potential took the relaxation's first steps, and DFT finished it. No distortion of lower symmetry was looked for, except any that an order of spins or orbitals brings, so the crystal may be unstable against one.", "The values with spin–orbit coupling rest on a further run, with no atom moved and the spins started along c. All the others leave it out.", "The hull is built from a list of measured and predicted phases of these elements, in the same method. Most of those were relaxed by a learned potential and then loosely by DFT, which in a few left the potential's cell as it was.", "In our tests the cohesive energies of 22 transition metals missed by 0.4 eV per atom on average, and a compound carries its elements' errors in proportion.", "The states at the Fermi level are averaged over about 0.1 eV.", "A label such as Ni1 counts that element's sites, in the structure's order.", "The formation energy is relative to ferromagnetic fcc Ni, grey Sn and diamond Ge.", "Our list of phases has no other structure of this formula, so none was compared.", "r²SCAN puts grey tin, the reference for Sn, about 0.1 eV per atom too far below white tin, the metal (against the real difference in Mehl et al., arXiv:2010.07168). So a metal's formation energy can be about 0.1 eV too high for each Sn atom, as our fit to measured intermetallics also finds, with a wide scatter. That changes its energy above the hull only where elemental Sn is a competing phase."], "caution": "Some of these results are doubtful; see the notes after them.", "values": {"formation_energy_eV_per_atom": -0.18, "energy_above_hull_meV_per_atom": 9, "cohesive_energy_eV_per_atom": 4.56, "band_gap_eV": 0.0, "states_at_fermi_level_per_eV_per_atom": 0.49, "unenhanced_sommerfeld_coefficient_mJ_per_K2_per_mol_of_atoms": 1.15, "density_g_per_cm3": 9.57, "volume_Å3_per_atom": 11.79, "magnetic_order": "ferromagnetic", "kind_of_order_is_decided_in_this_method": false, "net_moment_μB_per_formula_unit": 0.27, "formation_energy_with_spin_orbit_eV_per_atom": -0.18, "band_gap_with_spin_orbit_eV": 0.0, "states_at_fermi_level_with_spin_orbit_per_eV_per_atom": 0.51, "dimensions_of_bonding": 3, "is_polar": false, "nearest_neighbours_Å": {"Ni–Ge": 2.48, "Ni–Ni": 2.48, "Ni–Sn": 2.56}, "neighbours": {"Ni1": "4 Sn at 2.56 Å and 8 Ni at 2.62 Å [cuboctahedron]", "Ni2": "8 Ni at 2.48 Å and 4 Ge at 2.56 Å [cuboctahedron]", "Ni3": "8 Ni (2 at 2.48, 4 at 2.56 and 2 at 2.62 Å), 2 Ge at 2.48 Å and 2 Sn at 2.62 Å [cuboctahedron]", "Sn": "12 Ni (4 at 2.56 and 8 at 2.62 Å) [cuboctahedron]", "Ge": "12 Ni (8 at 2.48 and 4 at 2.56 Å) [cuboctahedron]"}, "shortest_distances_of_other_pairs_Å": {"Sn–Ge": 3.6, "Sn–Sn": 3.62, "Ge–Ge": 3.62}, "lowest_mixture_of_other_formulas": [{"formula": "Ni3Ge", "space_group": "Pm-3m", "share_of_atoms": 0.5, "formation_energy_eV_per_atom": -0.244, "structure_is_from": "the Materials Project"}, {"formula": "Ni3Sn2", "space_group": "Pnma", "share_of_atoms": 0.312, "formation_energy_eV_per_atom": -0.215, "structure_is_from": "the Materials Project"}, {"formula": "Ni", "share_of_atoms": 0.188}], "energy_above_that_mixture_meV_per_atom": 9}, "structure": {"cell": {"a": 3.621, "c": 7.19}, "sites": [["Ni", "1a", 0, 0, 0], ["Ni", "1b", 0, 0, 0.5], ["Ni", "4i", 0, 0.5, 0.2636], ["Sn", "1c", 0.5, 0.5, 0], ["Ge", "1d", 0.5, 0.5, 0.5]], "relaxed_in": "r²SCAN", "before_relaxation": {"source": "a calculated one from the Alexandria database", "space_group": "P4/mmm", "cell": {"a": 3.665, "c": 7.278}, "sites": [["Ni", "1a", 0, 0, 0], ["Ni", "1b", 0, 0, 0.5], ["Ni", "4i", 0, 0.5, 0.2633], ["Sn", "1c", 0.5, 0.5, 0], ["Ge", "1d", 0.5, 0.5, 0.5]]}}, "notes_on_the_results": {"notes": ["The relaxed crystal is itself among the listed phases, one built by analogy with a form of Ni₆GeSi.", "The magnetic order is undecided, since the lowest states are too close to rank with confidence. DFT often gives a metal weak moments that the real one lacks, so this one's may not be real."]}, "run_times": {"relaxation_and_ground_state": ["The learned potential PET-OMat, first guess at the structure, which DFT may not use (8 atoms): 9 s on 4 vCPUs (Intel Xeon).", "r²SCAN single point, 11 runs: from 8 s (8 atoms, 384 k-points, light settings) to 26 s (8 atoms, 968 k-points, spin-polarised) on 4 vCPUs (AMD EPYC), summing to 2.6 min.", "r²SCAN single point (16 atoms, 192 k-points, spin-polarised, light settings): 19 s on 16 vCPUs (AMD EPYC).", "r²SCAN relaxation (8 atoms, 384 k-points, spin-polarised, 5 steps): 11 s on 16 vCPUs (AMD EPYC).", "r²SCAN single point with band energies (8 atoms, 968 k-points, bands at 234 k-points, spin-polarised): 15 s on 16 vCPUs (AMD EPYC).", "r²SCAN single point with density of states (8 atoms, 216 k-points, 1,728-point k-mesh for the density of states, spin-polarised): 10 s on 16 vCPUs (AMD EPYC).", "r²SCAN+SOC single point with density of states (8 atoms, 216 k-points, 1,728-point k-mesh for the density of states): 28 s on 16 vCPUs (AMD EPYC).", "Together these used 33 vCPU-minutes."]}}